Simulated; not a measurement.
{"formula": "SrCu2GeS4", "space_group": "P3_221", "property": "surface energy and band edges", "of": {"face": "(1 0 -1 0)", "terminations": ["S, with Ge at 0.28 Å beneath it as cut", "S, with Cu at 0.14 Å beneath it as cut"]}, "method": {"name": "r²SCAN on a slab, with HSE06 for the band edges that are marked so", "program": "our DFT code", "known_error": "In our tests on ten faces, ionisation energies were on average 0.4 eV off in HSE06 and 0.8 in r²SCAN, and up to 1.1 and 1.7 too low (MgO), and seven faces' affinities 0.3 and 0.4 eV off on average, and up to 0.9 and 1.2; the surface energy is untested."}, "notes": ["The band edges are the crystal's own, and leave out the face's states in the gap, which either side may hold.", "The cut breaks 6.4 Sr–S (3.12 to 3.20 Å), 4.3 Cu–S (2.29 Å) and 2.1 Ge–S (2.23 Å) bonds per nm², for the two new faces together.", "The slab's two sides differ, so its energy and stress are their means, and any pair of numbers is in the order of the terminations.", "The slab is bare and stoichiometric. A learned potential (PET-OMat) chose its cut and starting positions, from which r²SCAN relaxed it, with its middle held. A reconstruction may have been missed.", "The remaining notes are on the crystal's structure and ground state.", "r²SCAN puts Cu's and Ag's filled d levels too high, so such a compound's gap is typically 0.6 to 1.1 eV too narrow, and can close."], "structure": {"cell": {"a": 6.138, "c": 15.208}, "sites": [["Sr", "3a", 0.4454, 0, "2/3"], ["Cu", "6c", 0.0752, 0.4237, 0.5782], ["Ge", "3b", 0.2854, 0, "1/6"], ["S", "6c", 0.0371, 0.5277, 0.948], ["S", "6c", 0.1022, 0.7674, 0.5022]], "relaxed_in": "r²SCAN", "starting_structure": "a measured one from the Crystallography Open Database", "slab": {"atoms": 72, "thickness_A": 15.9, "surface_cell": {"a": 6.14, "b": 15.21, "gamma": 90.0}}}, "values": {"mean_surface_energy_J_per_m2": 0.6, "ionisation_energy_eV": [4.93, 4.87], "electron_affinity_eV": [3.4, 3.35], "ionisation_energy_hse06_eV": [5.51, 5.46], "electron_affinity_hse06_eV": [3.12, 3.08], "empty_surface_states_below_conduction_bottom_eV": 0.17, "mean_tensile_surface_stress_averaged_over_directions_N_per_m": 0.2, "outer_atoms_move_out_from_slab_middle_A": [{"S": -0.01}, {"S": -0.02}]}, "ground_state": {"method": "r²SCAN", "program": "our DFT code", "energy_above_hull_meV_per_atom": 0, "magnetic_order": "none"}, "notes_on_the_results": {"notes": ["Another cut of this face gives 0.62 J/m², as the mean of its two sides.", "Another cut of this face gives 0.69 J/m².", "The remaining notes are on the crystal's structure and ground state.", "The crystal's relaxation began in space group P3_2 with 24 atoms in the primitive cell, and ended within 0.03 Å of the higher symmetry of space group P3_221.", "An estimate puts this formula's other structure higher. It rests on a stored DFT result in ABINIT's r²SCAN, shifted by a fit to the scale of our DFT code's r²SCAN. Only the shift depends on a structure that a learned potential relaxed."]}, "run_times": {"this_property": ["The learned potential PET-OMat, first guess at the structure, which DFT may not use (24 atoms): 10 s on 4 vCPUs (Intel Xeon).", "The learned potential PET-OMat, screening and relaxations of candidate slabs, 5 runs: from 60 s (at most 128 atoms, 1 face) to 5.0 min (at most 128 atoms, 13 faces) on 16 vCPUs (AMD EPYC), summing to 14 min.", "Our DFT code, r²SCAN relaxation in a fixed cell, 10 runs (cell with vacuum): from 27 s (48 atoms, 6 k-points, 5 steps) to 6.3 min (144 atoms, 4 k-points, 8 steps) on 16 vCPUs (AMD EPYC), summing to 18 min.", "Our DFT code, r²SCAN single point, 23 runs: from 17 s (48 atoms, 4 k-points, cell with vacuum) to 6.8 min (144 atoms, 18 k-points, cell with vacuum) on 16 vCPUs (AMD EPYC), summing to 38 min.", "Our DFT code, r²SCAN single point, 4 runs: from 41 s (48 atoms, 2 k-points, cell with vacuum) to 77 s (24 atoms, 48 k-points) on 4 vCPUs (AMD EPYC), summing to 3.8 min.", "Our DFT code, r²SCAN single point with band energies, 5 runs (cell with vacuum): from 2.4 min (72 atoms, 8 k-points, bands at 17 k-points) to 7.6 min (144 atoms, 5 k-points, bands at 11 k-points) on 16 vCPUs (AMD EPYC), summing to 22 min.", "Our DFT code, r²SCAN single point with band energies (24 atoms, 32 k-points, bands at 1 k-point): 26 s on 4 vCPUs (AMD EPYC).", "Our DFT code, HSE06 single point with band energies (24 atoms, 32 k-points, bands at 4 k-points): 3.4 min on 16 vCPUs (Intel Xeon).", "Our DFT code, HSE06 single point, 5 runs (cell with vacuum): from 61 s (48 atoms, 2 k-points) to 9.3 min (96 atoms, 3 k-points) on 16 vCPUs (AMD EPYC), summing to 15 min.", "Together these used 30 vCPU-hours.", "These runs were for 5 cuts of its faces together."]}}